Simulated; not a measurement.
{"material": "perovskite PbTiO₃, as a (111) film at +2% biaxial strain", "wanted": "its permittivity, soft modes and gap, as a capacitor's dielectric", "series": ["perovskite ATiO₃, as a (111) film at +2% biaxial strain: A changes", "perovskite PbTiO₃, as a (hkl) film at +2% biaxial strain: the film's plane changes", "perovskite PbTiO₃, as a (111) film under biaxial strain: the strain changes"], "method": "Plane-wave PAW DFT in VASP 6.6.1 (a patched build, r10), at 0 K and without spin, in a neutral periodic cell, Pb₄Ti₄O₁₂. It has a cutoff of 600 eV, mostly the GW potentials, a correction for Pulay stress, and 16 k-points, moved a quarter of a step off Γ. The learned potential PET-MAD searched for distortions from 33 shaken starts, and PBEsol relaxed its lowest 3 minima and went on from the lowest. Each functional relaxed the atoms and the lattice itself, and went on downhill wherever a vibration at Γ was unstable, alone or with a strain, whose stiffness was taken from the learned potential. So only distortions with this cell's period were tried. The film is a bulk cell with no surfaces, which can stretch and shear out of its plane. Its strain is counted from the stress-free cell's lattice in the same functional, made cubic at its own volume, and is positive in tension. Force constants are by central differences: along all 57 directions in PBEsol, and along the soft and polar ones (15 in r²SCAN+rVV10 and 15 in the LDA) in the others, with PBEsol's between the rest. Optical permittivities and Born charges are by perturbation theory, which VASP doesn't have for meta-GGAs. So each permittivity that is labelled r²SCAN+rVV10 has that functional's structure and forces, but PBEsol's optical part and Born charges on that structure. For fields of 1 MV/cm, the atoms are relaxed at fixed strain under the field's forces on their zero-field Born charges, with the symmetry that the field leaves. Gaps are on a finer mesh through Γ. A hybrid's is for the r²SCAN+rVV10 structure, as PBEsol's gap there plus the hybrid's change from it on a coarse mesh. The dielectric-dependent hybrid is PBE0 with its share of exact exchange set to 1 over PBEsol's mean optical permittivity there.", "definitions": "Permittivities are relative and at fixed strain, for one domain with classical ions at 0 K, and have no part from moving walls, hopping defects or carriers. a, b and c are the conventional axes of the ideal perovskite structure, as this cell deforms them. Where it shears them, values along a, b and c are along the three perpendicular directions that lie nearest to them. A mean is a third of the trace. A numerical range is for every force constant being 0.1 eV/Å² stiffer or softer, and a permittivity is given as over a value where a direction that carries a dipole is too flat to resolve. The permittivity between two fields is the change in electric displacement over the change in field, each applied to the relaxed cell. An axis's soft mode is the lowest transverse vibration that gives at least a tenth of the ions' permittivity along it, or else the one that gives most. Where several give about a tenth, a slight change in the forces can change which that is. Even with no strain, a film's plane can split equal vibrations, and so their share. A negative frequency is an imaginary one. A polar distortion is one that allows a polarisation which the ions on their ideal sites wouldn't, and may be only a dopant's off-centring. Shifts are from the nearest ideal sites, less the anions' mean shift. Their polarisation has no part from the electrons, and includes that of the atoms that move around a dopant or vacancy, which isn't ferroelectricity. Space groups hold within 0.012 Å, and coordinations are Hoppe's effective ones. A cell's framework is the bonds of the cations on Ti's sites, up to 1.3 times each one's mean length. The cell counts as its phase while it keeps most of the ideal framework's bonds, gains few others, and keeps roughly its shape, so it may be tilted, distorted, or rebuilt around a dopant.", "known_errors": ["Against measurements, where the first method is judged by marks that were set beforehand. In these checks alone, a cell with any polar distortion counts as having a 1/ε of 0, since none of the measured crystals is ferroelectric.", "1/ε of titanates and KTaO₃ at room temperature, in r²SCAN+rVV10, PBEsol and the LDA: 5 values are off by a mean 46%, 61% and 32%, or with signs −43%, −61% and −12% (mark 20%). That misses. Scored again afterwards, with each polar cell's own permittivity: 5 values are off by a mean 36%, 42% and 32%, or with signs −33%, −41% and −12%.", "1/ε of rutile, titanates and BaZrO₃ under 50 K, in r²SCAN+rVV10, PBEsol and the LDA: 6 values are off by a mean 32%, 49% and 31%, or with signs −27%, −49% and −2.7% (mark 20%). That misses.", "1/ε between undoped oxides or their axes, in r²SCAN+rVV10, PBEsol and the LDA: 20 changes are off by 23%, 24% and 26% of their mean size (mark 50%); the sign is right in 20, 20 and 20 of 20 (mark 80%). That passes. Scored again afterwards, with each polar cell's own permittivity: 20 changes are off by 24%, 26% and 26% of their mean size; the sign is right in 20, 19 and 20 of 20.", "Whether a crystal, alloy or strained film is ferroelectric when cold, in r²SCAN+rVV10, PBEsol and the LDA: it's right in 17, 15 and 17 of 19 (mark 80%). That passes.", "Anatase's soft mode under strain, with no measurement on strained rutile, in r²SCAN+rVV10, PBEsol and the LDA: 3 changes are off by 113%, 121% and 62% of their mean size (mark 50%); the sign is right in 3, 3 and 3 of 3 (mark 100%). That misses.", "SrTiO₃'s permittivity between ±1 MV/cm at room temperature, from a fit that is probably extrapolated, and which of two directions in rutile a field lowers more, in r²SCAN+rVV10, PBEsol and the LDA: 1 value is off by 39%, 54% and 17%, or with signs 39%, 54% and 17% (mark 30%); the sign is right in 1, 1 and 1 of 1 (mark 100%). That misses.", "Undoped oxides' soft modes at room temperature, in r²SCAN+rVV10, PBEsol and the LDA: 11 values are off by a mean 17%, 27% and 15%, or with signs −14%, −27% and −9% (mark 15%). That misses.", "Lattice constants from rutile to RuO₂, IrO₂ and SnO₂, in r²SCAN+rVV10, PBEsol and the LDA: 6 changes are off by 10%, 17% and 16% of their mean size (mark 20%); the sign is right in 6, 6 and 6 of 6 (mark 100%). That passes.", "Undoped oxides' lattice constants at room temperature, in r²SCAN+rVV10, PBEsol and the LDA: 12 values are off by a mean 0.2%, 0.3% and 1.2%, or with signs −0.2%, −0.3% and −1.2% (mark 0.5%). That passes.", "Undoped oxides' optical permittivity, which for the first method is PBEsol's on its structure, in r²SCAN+rVV10, PBEsol and the LDA: 7 values are off by a mean 15%, 16% and 15%, or with signs 15%, 16% and 15% (mark 10%). That misses.", "Undoped oxides' gaps, mostly optical ones, in HSE06, the dielectric-dependent hybrid, r²SCAN+rVV10, PBEsol and the LDA: 18 values are off by a mean 8%, 6%, 29%, 42% and 40%, or with signs −2.6%, 3.0%, −29%, −42% and −40% (mark 10%); 11 changes are off by 38%, 20%, 38%, 48% and 43% of their mean size (mark 50%); the sign is right in 10, 11, 10, 9 and 10 of 11 (mark 80%). That passes.", "A ferroelectric cell's permittivity is that of one frozen domain. So a dopant or strain that makes it more polar can lower it here, and yet raise it at room temperature, by bringing the Curie point nearer. No such permittivity has a check against measurements.", "A finer k-mesh moved a soft mode's force constant by up to 0.1 eV/Å² in rutile, anatase and SrTiO₃, which is about 3% of a permittivity of 100, and 30% of one of 1,000. Equivalent axes can differ by as much. Four cases were repeated whole on finer meshes, which moved their gaps by under 1%.", "In the first 63 repeats in Quantum ESPRESSO, with other potentials, PBEsol's 1/ε differed by a median 3%. Soft crystals differed more: KTaO₃'s permittivity was about 330 here and 2,500 there, and BaO's 109 and 75.", "The learned potential slightly favours polar forms. Of the first 135 cells that were searched again from another seed, two ended lower, by 1 and 4 meV per formula unit. "], "doubts": ["Some of these results are doubtful; see the notes after them."], "static_permittivity_normal_to_the_film": {"r²SCAN+rVV10": 157, "PBEsol": 142, "LDA": 186}, "static_permittivity_along_a_b_c": {"r²SCAN+rVV10": [263, 263, 41.3], "PBEsol": [212, 212, 45.9], "LDA": [284, 284, 60.2]}, "mean_static_permittivity": {"r²SCAN+rVV10": 189, "PBEsol": 157, "LDA": 209}, "principal_static_permittivities": {"r²SCAN+rVV10": [25.5, 166, 375], "PBEsol": [25.8, 146, 299], "LDA": [31.8, 191, 405]}, "optical_permittivity_along_a_b_c": {"PBEsol on the r²SCAN+rVV10 structure": [7.33, 7.33, 7.0], "PBEsol": [7.29, 7.29, 7.02], "LDA": [7.55, 7.55, 7.31]}, "normal to the film": {"static_permittivity's_numerical_range": {"r²SCAN+rVV10": [145, 171], "PBEsol": [132, 153], "LDA": [170, 205]}, "permittivity_between_fields_of_±1_MV_per_cm": {"r²SCAN+rVV10": 162, "PBEsol": 143, "LDA": 194}, "polarisation_gained_in_each_field_uC_per_cm2": {"r²SCAN+rVV10": [13.12, 15.45], "PBEsol": [11.84, 13.34], "LDA": [14.88, 19.32]}, "energy_stored_in_each_field_J_per_cm3": {"r²SCAN+rVV10": [6.44, 8.05], "PBEsol": [5.78, 6.81], "LDA": [7.15, 10.23]}}, "soft_mode_along_a_b_c_per_cm": {"r²SCAN+rVV10": [54, 54, 78], "PBEsol": [56, 56, 79], "LDA": [50, 50, 73]}, "its_share_of_the_ions'_permittivity": {"r²SCAN+rVV10": [0.61, 0.61, 0.45], "PBEsol": [0.58, 0.58, 0.51], "LDA": [0.63, 0.63, 0.57]}, "the_cell's_lowest_and_highest_optical_vibration_per_cm": {"PBEsol": [36, 801]}, "gap_eV": {"r²SCAN+rVV10": 2.16, "PBEsol": 1.86, "LDA": 1.75, "HSE06": 3.01, "dielectric-dependent hybrid": 2.89}, "dielectric-dependent_hybrid's_share_of_exact_exchange": 0.139, "space_group": {"r²SCAN+rVV10": "Cm, with a polar distortion", "PBEsol": "Cm, with a polar distortion", "LDA": "Cm, with a polar distortion"}, "a_b_c_A": {"r²SCAN+rVV10": [3.979, 3.979, 4.076], "PBEsol": [3.981, 3.981, 4.066], "LDA": [3.932, 3.932, 3.991]}, "angles_deg": {"r²SCAN+rVV10": [91.1, 91.1, 92.5], "PBEsol": [91.3, 91.3, 92.6], "LDA": [91.1, 91.1, 92.0]}, "volume_per_formula_unit_A3": {"r²SCAN+rVV10": 64.43, "PBEsol": 64.34, "LDA": 61.65}, "mean_polar_shift_of_Ti_along_a_b_c_A": {"r²SCAN+rVV10": [0.075, 0.075, -0.278], "PBEsol": [0.092, 0.092, -0.269], "LDA": [0.083, 0.083, -0.231]}, "polarisation_of_the_ions'_shifts_by_formal_charges_uC_per_cm2": {"r²SCAN+rVV10": 53.3, "PBEsol": 53.6, "LDA": 48.6}, "mean_angle_at_the_anions_that_join_octahedra_deg": {"r²SCAN+rVV10": 166.8, "PBEsol": 166.5, "LDA": 167.8}, "as_a_film": {"normal_along_a_b_c": [0.58, 0.58, 0.56], "mean_stress_in_the_plane_GPa": {"r²SCAN+rVV10": 6.5, "PBEsol": 6.4, "LDA": 5.7}, "energy_over_the_stress-free_cell_meV_per_formula_unit": {"r²SCAN+rVV10": 101.5, "PBEsol": 106.7, "LDA": 64.5}}, "what_explains_them_in_r²SCAN+rVV10": {"by_element": {"Pb": {"mean_bond_A": 2.659, "shortest_bond_A": 2.484, "coordination": 8.1, "largest_shift_A": 0.48, "mean_PBEsol_born_charge_along_a_b_c_e": [3.72, 3.72, 3.43]}, "Ti": {"mean_bond_A": 1.934, "shortest_bond_A": 1.776, "coordination": 4.8, "largest_shift_A": 0.3, "mean_PBEsol_born_charge_along_a_b_c_e": [5.96, 5.96, 5.5]}, "O": {"largest_shift_A": 0.02, "mean_PBEsol_born_charge_along_a_b_c_e": [-3.23, -3.23, -2.98]}}, "framework's_bonds": {"ideal": 24, "lost": 0, "new": 0}, "valence_edge": {"over_the_mean_potential_at_the_oxygen_cores_eV": 122.81, "elements'_shares": {"O": 0.67, "Pb": 0.32}}, "conduction_edge": {"over_the_mean_potential_at_the_oxygen_cores_eV": 124.97, "elements'_shares": {"Ti": 0.87, "O": 0.07, "Pb": 0.06}}}, "changes": {"from": "perovskite PbTiO₃, as a (111) film at 0% biaxial strain", "1000 over the static permittivity normal to the film": {"r²SCAN+rVV10": 0.9, "PBEsol": 2.5, "LDA": 0.9, "methods_agree_on_the_sign": "yes"}, "1000 over the mean static permittivity": {"r²SCAN+rVV10": 1.2, "PBEsol": 2.9, "LDA": 1.7, "methods_agree_on_the_sign": "yes"}, "the permittivity between fields of ±1 MV/cm normal to the film": {"r²SCAN+rVV10": -25.0, "PBEsol": -65.0, "LDA": -86.0, "methods_agree_on_the_sign": "yes"}, "the gap, in eV": {"r²SCAN+rVV10": 0.14, "PBEsol": 0.22, "LDA": 0.19, "HSE06": 0.1, "dielectric-dependent hybrid": 0.15, "methods_agree_on_the_sign": "yes"}}, "r²SCAN+rVV10_structure": {"cell_A": [[3.889, 3.889, 0.017], [4.066, -4.066, 0.0], [0.176, 0.176, -8.148]], "fractional_positions": {"Pb": "0.0165 0.0000 0.5376; 0.0165 0.0000 0.0376; 0.5165 0.5000 0.5376; 0.5165 0.5000 0.0376", "Ti": "0.0098 0.5000 0.7661; 0.0098 0.5000 0.2661; 0.5098 0.0000 0.7661; 0.5098 0.0000 0.2661", "O": "0.9922 0.5000 0.4839; 0.9922 0.5000 0.9839; 0.2407 0.2490 0.7312; 0.4922 0.0000 0.4839; 0.2407 0.2490 0.2312; 0.4922 0.0000 0.9839; 0.2407 0.7510 0.7312; 0.2407 0.7510 0.2312; 0.7407 0.2510 0.7312; 0.7407 0.7490 0.7312; 0.7407 0.2510 0.2312; 0.7407 0.7490 0.2312"}}, "notes_on_the_results": {"doubts": ["In r²SCAN+rVV10, PBEsol and the LDA the cell is polar, so its permittivity may be a frozen ferroelectric's, and far from that at room temperature."]}, "run_times": ["a search with the learned potential PET-MAD, 2 runs (20 atoms): 71 to 76 s each on 16 vCPUs (AMD EPYC, Intel Xeon).", "PBEsol relaxation in VASP, 6 runs (20 atoms): 95 to 897 s each on 16 vCPUs (AMD EPYC).", "PBEsol forces on displaced atoms in VASP, 3 runs (20 atoms): 616 to 895 s each on 16 vCPUs (AMD EPYC, Intel Xeon).", "r²SCAN+rVV10 relaxation in VASP, 2 runs (20 atoms): 881 to 903 s each on 16 vCPUs (AMD EPYC).", "PBEsol permittivity and Born charges by perturbation theory in VASP, 3 runs (20 atoms): 772 to 1,710 s each on 16 vCPUs (AMD EPYC, Intel Xeon).", "r²SCAN+rVV10 forces on displaced atoms in VASP, 4 runs (20 atoms): 616 to 989 s each on 16 vCPUs (AMD EPYC, Intel Xeon).", "r²SCAN+rVV10 relaxation under constant forces in VASP, 2 runs (20 atoms): 1,151 to 1,197 s each on 16 vCPUs (AMD EPYC, Intel Xeon).", "r²SCAN+rVV10 levels on a fine mesh in VASP (20 atoms): 372 s on 16 vCPUs (AMD EPYC).", "PBEsol relaxation under constant forces in VASP, 2 runs (20 atoms): 263 to 485 s each on 16 vCPUs (AMD EPYC).", "PBEsol levels on a fine mesh in VASP, 3 runs (20 atoms): 129 to 207 s each on 16 vCPUs (AMD EPYC, Intel Xeon).", "LDA relaxation in VASP, 2 runs (20 atoms): 229 to 854 s each on 16 vCPUs (AMD EPYC).", "LDA forces on displaced atoms in VASP, 2 runs (20 atoms): 611 to 1,448 s each on 16 vCPUs (AMD EPYC).", "LDA permittivity and Born charges by perturbation theory in VASP (20 atoms): 932 s on 16 vCPUs (AMD EPYC).", "LDA relaxation under constant forces in VASP, 2 runs (20 atoms): 245 to 284 s each on 16 vCPUs (AMD EPYC).", "LDA levels on a fine mesh in VASP (20 atoms): 187 s on 16 vCPUs (Intel Xeon).", "HSE06 single point in VASP, 2 runs (20 atoms): 503 to 578 s each on 32 vCPUs (AMD EPYC, Intel Xeon).", "dielectric-dependent hybrid single point in VASP (20 atoms): 420 s on 32 vCPUs (AMD EPYC).", "PBEsol levels corrected by G₀W₀ in VASP (5 atoms): 1,736 s on 32 vCPUs (Intel Xeon)."]}